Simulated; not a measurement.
{"title": "Sn dissolved in hexagonal MoC", "series": ["Guests in hexagonal MoC, between the sites", "Guests in hexagonal MoC, on the C site", "Guests in hexagonal MoC, on the Mo site", "Sn in conducting carbides, between the sites", "Sn in conducting carbides, on a metal's site", "Sn in conducting carbides, on a non-metal's site"], "method": "Plane-wave PAW DFT in our DFT code, in a neutral periodic cell of the ideal crystal, of fixed size, at 0 K, with no zero-point energy or spin–orbit coupling. The learned potential PET-OMat-S 1.0 proposed starting structures, and gives none of the values. r²SCAN relaxed them with quicker settings: a 2×2×2 k-mesh, a smearing of 0.2 eV, coarser grids, larger cores for a host's late metals, and plane waves that fade out around 390 eV. r²SCAN's energies are single points at those structures, on a 6×6×6 mesh (interpolated from a coarser one) with that cutoff at 450 eV and a search for lower electronic and magnetic states, and are extrapolated from a smearing of 0.1 eV to none. PBEsol, RPBE and optB86b-vdW gave single points on the coarse mesh, with spin only where r²SCAN has moments and with those structures stretched to each one's own lattice, and take r²SCAN's correction for the mesh.", "definitions": "A solution energy is that of putting one guest atom in the crystal, and is positive where that costs energy. The guest comes from white (β) Sn. A removed host atom goes to a reservoir at either of two limits. Each is where the host meets that pure element (body-centred cubic Mo; diamond) or, if that comes first, where the other element's vacancies cost nothing. Each method has its own limits, which are named as in r²SCAN. These are outer bounds, which ignore antisites, the host's other compounds and any that the guest would form. A relaxation volume is by how much the defect would swell the crystal at a fixed shape (which the bulk modulus also assumes), from the cell's pressure. The strain energy is roughly what that swelling would take off the solution energy, and hasn't been taken off. A route's highest saddle includes the making of any vacancy, and so is its activation energy in equilibrium, along its easiest direction. Routes and sites that aren't listed aren't compared, and may be lower.", "known_errors": "These solution energies haven't been checked against measurements. Interstitials' barriers in compounds haven't been checked against measurements. In compounds, activation energies were on average 51% off the measured ones, and 9 of 10 were too high. That misses our mark for the values. In tests, a final mesh 1.6 times as dense moved 9 solution energies by 0.03 eV on average (0.9% of their size, and 0.06 eV at most). Cells of twice the size moved 15 solution energies by 0.05 eV on average (1.4% of their size, and 0.19 eV at most). VASP in our DFT code's place moved 9 solution energies by 0.01 eV on average (0.3% of their size, and 0.03 eV at most).", "doubts": ["Some of these results are doubtful; see the notes after them."], "host": {"name": "hexagonal MoC", "structure": "WC type", "space_group": "P-6m2 (187)", "r²SCAN lattice constants, Å": [2.912, 2.912, 2.817], "r²SCAN bulk modulus, GPa": 365, "supercell": "128 sites, at least 11.27 Å from their images", "formation energy, eV per atom": {"r²SCAN": -0.21, "PBEsol": -0.23, "RPBE": -0.18, "optB86b-vdW": -0.23}, "r²SCAN mean Bader charges, e": {"Mo": 1.34, "C": -1.34}, "r²SCAN chemical potentials, in eV from the pure elements'": {"Mo-rich": {"Mo": 0.0, "C": -0.43}, "C-rich": {"Mo": -0.43, "C": 0.0}}}, "sites": {"on the Mo site": {"solution energy, eV": {"against pure Mo": {"r²SCAN": 5.35, "PBEsol": 5.32, "RPBE": 5.28, "optB86b-vdW": 5.35}, "Mo-rich": {"r²SCAN": 5.35, "PBEsol": 5.32, "RPBE": 5.28, "optB86b-vdW": 5.35}, "C-rich": {"r²SCAN": 4.92, "PBEsol": 4.87, "RPBE": 4.91, "optB86b-vdW": 4.9}}, "agreement": "r²SCAN, PBEsol, RPBE and optB86b-vdW put its value against pure Mo from 5.28 to 5.35 eV, a spread of 1% of r²SCAN's value.", "in r²SCAN": {"guest's nearest atoms' distances, Å": {"C": [2.34, 2.34, 2.34, 2.34, 2.34, 2.34], "Mo": [2.81, 2.81, 2.94, 2.94, 2.94, 2.94, 2.94, 2.94]}, "guest's Bader charge, e": 1.36, "guest's Bader volume, Å³": 12.4, "guest's moment, μB": 0.0, "relaxation volume, Å³": 5.3, "those distances in the perfect crystal, Å": {"C": [2.19, 2.19, 2.19, 2.19, 2.19, 2.19], "Mo": [2.82, 2.82]}, "guest's distance from the site, Å": 0.0, "largest move of a host atom, Å": 0.14, "strain energy of the fixed cell, eV": 0.02, "atoms around the guest (x y z from it, Å)": "C 1.56 -0.90 -1.49; C 1.56 -0.90 1.49; C -1.56 -0.90 1.49; C -1.56 -0.90 -1.49; C 0.00 1.80 1.49; C 0.00 1.80 -1.49; Mo 0.00 0.00 -2.81; Mo 0.00 0.00 2.81; Mo -1.47 -2.55 0.00; Mo 1.47 -2.55 0.00; Mo 2.94 0.00 0.00; Mo -2.94 0.00 0.00; Mo 1.47 2.55 0.00; Mo -1.47 2.55 0.00"}}, "on the C site": {"solution energy, eV": {"against pure C": {"r²SCAN": 8.38, "PBEsol": 8.24, "RPBE": 8.15, "optB86b-vdW": 8.17}, "Mo-rich": {"r²SCAN": 7.95, "PBEsol": 7.79, "RPBE": 7.78, "optB86b-vdW": 7.72}, "C-rich": {"r²SCAN": 8.38, "PBEsol": 8.24, "RPBE": 8.15, "optB86b-vdW": 8.17}}, "agreement": "r²SCAN, PBEsol, RPBE and optB86b-vdW put its value against pure C from 8.15 to 8.38 eV, a spread of 3% of r²SCAN's value.", "in r²SCAN": {"guest's nearest atoms' distances, Å": {"Mo": [2.42, 2.42, 2.42, 2.42, 2.42, 2.42], "C": [2.84, 2.84, 2.95, 2.95, 2.95, 2.95, 2.95, 2.95]}, "guest's Bader charge, e": 0.11, "guest's Bader volume, Å³": 14.1, "guest's moment, μB": 0.0, "relaxation volume, Å³": 18.7, "those distances in the perfect crystal, Å": {"Mo": [2.19, 2.19, 2.19, 2.19, 2.19, 2.19], "C": [2.82, 2.82]}, "guest's distance from the site, Å": 0.0, "largest move of a host atom, Å": 0.23, "strain energy of the fixed cell, eV": 0.3, "atoms around the guest (x y z from it, Å)": "Mo -1.62 0.94 -1.53; Mo -1.62 0.94 1.53; Mo 1.62 0.94 1.53; Mo 1.62 0.94 -1.53; Mo 0.00 -1.88 1.53; Mo 0.00 -1.88 -1.53; C 0.00 0.00 -2.84; C 0.00 0.00 2.84; C -1.46 -2.56 0.00; C 1.46 -2.56 0.00; C -2.95 0.02 0.00; C 2.95 0.02 0.00; C 1.49 2.54 0.00; C -1.49 2.54 0.00"}}, "added, as an interstitial": {"solution energy, eV": {"r²SCAN": 11.64, "PBEsol": 11.17, "RPBE": 11.28, "optB86b-vdW": 11.3}, "agreement": "r²SCAN, PBEsol, RPBE and optB86b-vdW put it from 11.17 to 11.64 eV, a spread of 4% of r²SCAN's value.", "in r²SCAN": {"form": "The guest is on a site of C, 0.01 Å from its centre. An atom of C (3.4 Å from the guest) lies off the sites, 1.6 Å from an atom of C.", "guest's nearest atoms' distances, Å": {"Mo": [2.42, 2.42, 2.42, 2.42, 2.43, 2.43], "C": [2.86, 2.86, 2.94, 2.94, 2.94, 2.95, 2.95, 2.95]}, "guest's Bader charge, e": 0.11, "guest's Bader volume, Å³": 14.1, "guest's moment, μB": 0.0, "relaxation volume, Å³": 23.1, "atoms around the guest (x y z from it, Å)": "Mo 0.00 -1.88 1.53; Mo 0.00 -1.88 -1.53; Mo 1.62 0.94 1.53; Mo 1.62 0.94 -1.53; Mo -1.57 0.91 1.61; Mo -1.57 0.91 -1.61; C 0.01 0.00 -2.86; C 0.01 0.00 2.86; C -2.94 0.09 0.00; C -1.55 2.50 0.00; C 2.94 0.03 0.00; C 1.45 -2.56 0.00; C -1.46 -2.56 0.00; C 1.48 2.55 0.00; C -2.94 1.70 0.00", "strain energy of the fixed cell, eV": 0.46}}}, "compared": {"Mo-rich": {"lowest of these sites": {"r²SCAN": "Mo site", "PBEsol": "Mo site", "RPBE": "Mo site", "optB86b-vdW": "Mo site"}, "each route's highest saddle over the guest on its lowest site, eV": {"as an interstitial": {"r²SCAN": 9.22, "PBEsol": 9.21, "RPBE": 9.0, "optB86b-vdW": 9.04}, "by Mo vacancies": {"r²SCAN": 8.58, "PBEsol": 9.08, "RPBE": 8.14, "optB86b-vdW": 8.78}, "by C vacancies": {"r²SCAN": 6.91, "PBEsol": 6.57, "RPBE": 6.33, "optB86b-vdW": 6.49}}, "lowest of these routes": {"r²SCAN": "by C vacancies", "PBEsol": "by C vacancies", "RPBE": "by C vacancies", "optB86b-vdW": "by C vacancies"}}, "C-rich": {"lowest of these sites": {"r²SCAN": "Mo site", "PBEsol": "Mo site", "RPBE": "Mo site", "optB86b-vdW": "Mo site"}, "each route's highest saddle over the guest on its lowest site, eV": {"as an interstitial": {"r²SCAN": 9.64, "PBEsol": 9.66, "RPBE": 9.37, "optB86b-vdW": 9.49}, "by Mo vacancies": {"r²SCAN": 8.15, "PBEsol": 8.63, "RPBE": 7.78, "optB86b-vdW": 8.33}, "by C vacancies": {"r²SCAN": 8.19, "PBEsol": 7.92, "RPBE": 7.43, "optB86b-vdW": 7.84}}, "lowest of these routes": {"r²SCAN": "by Mo vacancies", "PBEsol": "by C vacancies", "RPBE": "by C vacancies", "optB86b-vdW": "by C vacancies"}}}, "notes_on_the_results": {"doubts": ["The route by Mo vacancies has doubts, which its own record lists.", "The route by C vacancies has doubts, which its own record lists."]}, "run_times": ["r²SCAN relaxation of the perfect supercell, in our DFT code (128 atoms): 54 s on 16 vCPUs (AMD EPYC).", "r²SCAN single points at the full cutoff, on the fine mesh with a search for lower electronic states, and on the coarse mesh, in our DFT code (128 atoms): 450 s on 16 vCPUs (AMD EPYC).", "single points in PBEsol, RPBE, optB86b-vdW, in our DFT code (128 atoms): 96 s on 8 vCPUs (AMD EPYC).", "relaxations of a reference crystal or molecule in each functional, in our DFT code, 8 runs (1 to 8 atoms): 5 to 54 s each on 8 vCPUs (AMD EPYC).", "a search for single sites' forms with the learned potential PET-OMat-S 1.0, which only proposes structures, 2 runs (128 atoms): 70 to 74 s each on 4 vCPUs (AMD EPYC).", "r²SCAN relaxations of one site, in our DFT code, 2 runs (128 atoms): 73 to 86 s each on 8 vCPUs (AMD EPYC 9755).", "r²SCAN single points at the full cutoff, on the fine mesh with a search for lower electronic states, and on the coarse mesh, in our DFT code, 5 runs (128 to 129 atoms): 29 to 38 s each on one H100.", "single points in PBEsol, RPBE, optB86b-vdW, in our DFT code, 3 runs (128 to 129 atoms): 13 to 18 s each on one H100.", "a search for forms and paths with the learned potential PET-OMat-S 1.0, which only proposes structures (129 atoms): 3,284 s on 8 vCPUs (AMD EPYC).", "a stretch of the search for the lowest path, which is many r²SCAN relaxations and elastic bands, in our DFT code (129 atoms): 550 s on one H100."]}